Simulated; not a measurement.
{"formula": "CsH2Te", "space_group": "Cmcm", "property": "plasma frequency and Fermi velocity", "method": {"name": "r²SCAN+rVV10", "program": "The DFT code and BoltzTraP2 26.3.1", "known_error": "In our tests on 28 metals, its plasma frequencies missed the measured ones by 13% in the median and were mostly too high, most of all in the magnets Fe and FeSn, at 1.7 and 2.6 times the measured."}, "notes": ["BoltzTraP2 interpolated the bands from 16539 irreducible k-points. The sums over the Fermi surface are at 300 K, without spin–orbit coupling. The plasma frequency is Drude's, unscreened. All electrons are taken to have one mean free path λ, which isn't calculated. Correlations that make electrons heavier are left out."], "caution": "Some of these results are doubtful; see the notes after them.", "values": {"plasma_frequency_eV": 2.8, "rms_fermi_velocity_1e5_m_per_s": 10.3, "resistivity_times_mean_free_path_1e-16_ohm_m2": 71.7, "lowest_plasma_frequency_eV": 0.04, "highest_plasma_frequency_eV": 4.84, "resistivity_times_mean_free_path_along_best_axis_1e-16_ohm_m2": 23.9, "resistivity_times_mean_free_path_along_worst_axis_1e-16_ohm_m2": null}, "structure": {"cell": {"a": 5.816, "b": 12.871, "c": 5.746}, "sites": [["Cs", "4c", 0, 0.1339, 0.25], ["H", "8f", 0, 0.2745, 0.6849], ["Te", "4c", 0, 0.4569, 0.25]], "relaxed_in": "r²SCAN+rVV10", "starting_structure": "a calculated one from the Alexandria database"}, "ground_state": {"method": "r²SCAN+rVV10", "program": "dft", "energy_above_hull_meV_per_atom": 54, "magnetic_order": "none"}, "notes_on_the_results": {"notes": ["The plasma frequency is 4.84 eV along c, 0.14 along a and 0.04 along b, with a root mean square of 2.80. On their own k-mesh, these sums have 0.075 states per eV and atom at the Fermi level.", "The resistivity times λ is 23.9 × 10⁻¹⁶ Ω m² along c, 16000 along a and over 100000 along b, with a harmonic mean of 71.7. A product of over 999 isn't given as a value, since it is only rough, and the k-mesh's noise can make it far too low.", "These figures aren't quite converged: between the two densest k-meshes that were used, the lowest, the middle and the highest plasma frequency differ by 0.01, 0.01 and 0.16 eV, and their root mean square by 3%.", "A plasma frequency under 0.2 eV may be mostly the k-mesh's noise.", "Its free electrons move almost only along one direction. Such a metal often opens a gap by a Peierls distortion, which needs a larger cell or less symmetry than the relaxation allows.", "The remaining notes are on the crystal's structure and ground state.", "The ground state's bands, in r²SCAN+rVV10, touch or overlap only slightly, and that functional can close a real gap."]}, "run_times": {"this_property": ["r²SCAN+rVV10 single point with band energies, 17 runs (8 atoms, 200 k-points): from 7 s (bands at 320 k-points) to 73 s (bands at 4,134 k-points) on 16 vCPUs (Intel Xeon), summing to 7.9 min.", "BoltzTraP2, band interpolation and Boltzmann transport, 5 runs (8 atoms, 2 bands): from 3 s (69 irreducible k-points) to 49 s (2,907 irreducible k-points) on 4 vCPUs (AMD EPYC), summing to 66 s.", "BoltzTraP2, band interpolation and Boltzmann transport, 2 runs (8 atoms, 2 bands): 3.3 min (8,013 irreducible k-points) and 19 min (16,539 irreducible k-points) on 32 vCPUs.", "Together these used 14 vCPU-hours."]}}